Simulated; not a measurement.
{"formula": "K2CdGeTe4", "space_group": "I-42m", "property": "electric field gradients and quadrupole couplings", "method": {"name": "r²SCAN+rVV10", "program": "dft", "known_error": "In our tests on 74 crystals, 83 quadrupole couplings of various elements lay typically 10% from the measured ones, and within 25% four times in five, though small ones can be far off."}, "notes": ["The gradients are for atoms at rest. Vzz is the tensor's principal value of largest size. A coupling is the size of eQVzz/h, for the isotope's tabulated quadrupole moment Q (Stone, IAEA, INDC(NDS)-0833, 2021).", "Spin–orbit coupling is left out, which can move the gradients at and beside Te. In our tests it moved some heavy elements' by next to nothing, and Bi's in Bi₂Se₃ by over half.", "The remaining notes are on the crystal's structure and ground state.", "Without spin–orbit coupling, a narrow gap in r²SCAN+rVV10 of a compound of Sb, Te, Hg or Tl can be too wide as well as too narrow.", "With spin–orbit coupling a gap in r²SCAN+rVV10 is usually too narrow, so it needn't be nearer the real one than the gap without."], "structure": {"cell": {"a": 8.519, "c": 7.214}, "sites": [["K", "4c", 0, 0.5, 0], ["Cd", "2a", 0, 0, 0], ["Ge", "2b", 0, 0, 0.5], ["Te", "8i", 0.1709, 0.1709, 0.2759]], "relaxed_in": "r²SCAN+rVV10", "starting_structure": "a calculated one, made by putting other elements into a structure from the Materials Project or the Crystallography Open Database and relaxing it with the learned potential PET-OMat"}, "values": {"sites": {"K": {"Vzz_1e21_V_per_m2": 1.54, "asymmetry": 0.6, "Vzz_axis": "along c (towards a neighbouring K)", "isotope": "39K", "quadrupole_coupling_size_MHz": 2.24, "highest_NQR_line_MHz": 1.19}, "Cd": {"Vzz_1e21_V_per_m2": -3.6, "asymmetry": 0.0}, "Ge": {"Vzz_1e21_V_per_m2": -0.61, "asymmetry": 0.0, "isotope": "73Ge", "quadrupole_coupling_size_MHz": 2.89, "highest_NQR_line_MHz": 0.481}, "Te": {"Vzz_1e21_V_per_m2": 51.1, "asymmetry": 0.61}}}, "ground_state": {"method": "r²SCAN+rVV10", "program": "dft", "energy_above_hull_meV_per_atom": 0, "magnetic_order": "none"}, "run_times": {"this_property": ["r²SCAN+rVV10 single point with electric field gradients (8 atoms, 144 k-points): 20 s on 4 vCPUs (Intel Xeon)."]}}